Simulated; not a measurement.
{"material": "amorphous Sn₁₀Te₉₀", "nominal_atomic_percent": {"Sn": 10.0, "Te": 90.0}, "how_its_cells_were_made": "A learned potential (a NEP) cooled 6 melts of about 100 atoms (starting temperature 1200 K) at 0.7 to 2.1 K/ps, under 0.3 GPa, and another, PET-MAD, annealed them. VASP, in r²SCAN+rVV10 without spin, then relaxed each glass's atoms and volume at 0 K. The melts were cooled under a load, which was chosen to bring six trial glasses near their measured densities. So fast a quench leaves more disorder than a real glass has, and the composition may really crystallise or unmix.", "remarks": ["Some of these results are doubtful; see the notes after them."], "cell": "Number 2 of 5. One cell's values scatter about the glass's.", "atoms_in_the_cell": {"Sn": 10, "Te": 90}, "structure": {"method": "A learned potential's quench, last relaxed in r²SCAN+rVV10 by our DFT code.", "cubic_cell_side_angstrom": 15.379, "positions_angstrom": {"Sn": [[9.76, 7.49, 3.87], [7.14, 14.23, 2.57], [0.62, 12.81, 2.13], [11.76, 1.47, 14.39], [6.23, 5.27, 11.1], [8.95, 2.79, 7.97], [4.25, 12.3, 14.35], [13.3, 6.59, 2.95], [14.94, 4.18, 13.23], [3.89, 6.28, 8.19]], "Te": [[0.96, 9.56, 5.35], [14.53, 3.61, 2.52], [0.62, 0.24, 5.83], [6.61, 12.33, 6.51], [5.75, 0.96, 13.83], [6.7, 12.23, 10.85], [3.52, 8.32, 11.95], [7.76, 4.6, 13.54], [10.01, 13.81, 11.79], [2.37, 6.32, 0.03], [13.2, 11.4, 14.3], [0.5, 9.39, 2.43], [12.13, 6.72, 5.67], [10.68, 0.57, 8.2], [15.05, 2.15, 11.29], [8.52, 3.51, 5.13], [12.6, 14.02, 10.9], [0.73, 10.16, 11.53], [9.73, 7.33, 12.4], [2.8, 14.9, 14.57], [10.75, 5.14, 2.31], [6.84, 9.44, 0.62], [11.15, 4.66, 11.97], [10.64, 4.91, 8.89], [3.92, 9.33, 9.22], [10.18, 8.84, 10.16], [12.49, 13.26, 2.67], [15.19, 7.36, 15.09], [3.16, 9.2, 1.76], [2.66, 15.22, 1.98], [3.02, 1.64, 8.55], [3.62, 10.34, 5.19], [12.89, 9.52, 5.68], [13.03, 3.56, 8.44], [7.11, 10.24, 3.25], [4.82, 2.44, 4.47], [12.48, 4.35, 14.65], [0.07, 13.29, 14.35], [8.93, 7.13, 0.84], [13.21, 12.53, 5.31], [12.73, 7.6, 9.18], [5.12, 3.33, 7.76], [12.23, 1.85, 11.49], [7.33, 6.0, 4.97], [1.66, 3.64, 15.01], [7.97, 3.02, 1.9], [13.51, 3.49, 5.59], [13.1, 9.64, 11.15], [0.59, 12.89, 9.87], [15.23, 6.82, 12.33], [9.59, 0.47, 2.15], [3.62, 6.64, 5.27], [5.34, 4.54, 14.81], [1.05, 9.19, 8.5], [10.04, 0.52, 4.94], [0.16, 6.64, 8.81], [6.97, 9.4, 6.93], [0.66, 12.69, 5.39], [3.07, 2.23, 11.3], [6.86, 2.42, 9.96], [8.93, 13.97, 9.1], [5.54, 1.48, 1.83], [6.24, 7.9, 12.55], [12.81, 11.74, 9.28], [8.13, 1.79, 12.8], [9.0, 11.38, 15.2], [9.74, 12.44, 5.76], [2.72, 13.93, 11.4], [7.21, 13.73, 15.02], [6.7, 15.24, 7.12], [3.37, 5.01, 11.47], [6.85, 9.46, 9.92], [9.53, 11.91, 2.9], [13.73, 0.91, 2.23], [1.48, 10.79, 14.16], [6.89, 6.56, 8.66], [12.94, 0.78, 5.22], [14.54, 0.91, 14.81], [6.29, 5.48, 2.0], [4.3, 15.29, 5.58], [4.92, 14.12, 9.7], [11.29, 13.32, 14.82], [9.85, 9.75, 6.55], [12.07, 9.23, 2.59], [11.15, 8.67, 15.34], [15.32, 15.35, 8.55], [1.53, 4.85, 5.6], [1.9, 3.07, 3.49], [3.83, 12.33, 7.25], [3.51, 12.07, 1.87]]}}, "density": {"method": "The volume that VASP's r²SCAN+rVV10 gave after the learned potential's quench.", "known_error": "It was about 4% under the measured density in 32 chalcogenide glasses and films.", "g_per_cm3": 5.79}, "thermal_conductivity": {"method": "Calculated by the harmonic theory of Allen and Feldman, in r²SCAN+rVV10 without spin, by our plane-wave PAW DFT code. That relaxed the cell's atoms again at its volume, to 0.003 eV/Å, and found its force constants by perturbation theory, at 300 eV and Γ. They were interpolated to 4×4×4 wavevectors. The long-ranged forces of the Born charges are left out in this cell, where the filled and empty levels at that k-point, which may be a defect's, lie within 0.5 eV, and the levels there are smeared by 0.05 eV. A mode's diffusivity sums its couplings to the others by the heat flux, and we gave that sum's delta function a Gaussian's standard deviation of 0.25 meV, which is four spacings of the lower half of the modes. The modes have Bose–Einstein statistics, and the structure is frozen at every temperature. Anharmonicity, the long free paths of sound waves, any electrons' heat and a film's interfaces are left out.", "known_error": "It usually reads low, and it failed its check on changes. For about 35 chalcogenide glasses and films at room temperature, it gave a median of about 0.75 of the measured value, and 0.6 to 1.15 for eight in ten. Most bulk selenides read about 0.7, as did Ge₂Sb₂Te₅, the best-measured film, while one laboratory's films and two Te-rich glasses mostly read high. It followed the changes among bulk Ge–Ga–Se glasses, but among like tellurides it did worse than assuming none. Other temperatures are unchecked, and many such glasses soften or crystallise below 600 K.", "at_300_k_w_per_m_k": 0.147, "along_x_y_and_z_at_300_k_w_per_m_k": [0.145, 0.156, 0.14], "by_temperature_w_per_m_k": {"100 K": 0.139, "150 K": 0.144, "200 K": 0.146, "250 K": 0.147, "300 K": 0.147, "400 K": 0.148, "500 K": 0.148, "600 K": 0.148}}, "notes_on_the_results": {"remarks": ["1 of the 6 melts showed Bragg peaks at first, and ended amorphous only when cooled again, faster.", "1 of the 6 melts ended with crystallites or stacked layers, and is left out."]}, "run_times": ["r²SCAN+rVV10 relaxation, perturbation theory and Allen–Feldman sums in our DFT code (100 atoms): 3,168 s on 16 vCPUs (AMD EPYC)."]}